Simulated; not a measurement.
{"formula": "TaIr5Al4", "space_group": "P4/mmm", "property": "optical response and colour of a metal", "method": {"name": "r²SCAN", "program": "dft", "known_error": "In our tests on 21 metals, its reflectance near 633 nm missed the measured one by 4 percentage points in the median, but by 19 to 28 in copper, TiN and AuAl₂, and in an earlier test by 38 in VN."}, "notes": ["The spectrum is that of independent particles, without local fields or spin–orbit coupling. The free electrons' damping isn't calculated, but taken as 0.1 eV. The transitions between bands are smeared by 0.1 eV, and their lifetimes, which would smooth peaks and dips, are left out.", "A reflectance is a flat surface's at normal incidence, and the colour is that of its mirror reflection in daylight. They and ε are means over polarisations. The film is free-standing and has that mean ε, and the sunlight is AM1.5G. The sphere is far smaller than the wavelength, and a value for a range is a mean over photon energy.", "The lowest plasmon is taken as the first energy at which ε₁ rises through zero with an ε₂ under 2, or under 5 if that zero is sharp."], "structure": {"cell": {"a": 2.938, "c": 16.06}, "sites": [["Ta", "1a", 0, 0, 0], ["Ir", "1d", 0.5, 0.5, 0.5], ["Ir", "2h", 0.5, 0.5, 0.1191], ["Ir", "2h", 0.5, 0.5, 0.3113], ["Al", "2g", 0, 0, 0.2129], ["Al", "2g", 0, 0, 0.4047]], "relaxed_in": "r²SCAN", "starting_structure": "a calculated one from the Alexandria database"}, "values": {"unscreened_plasma_energy_of_free_electrons_eV": 5.33, "least_unscreened_plasma_energy_over_polarisations_eV": 5.2, "polarisation_of_plasmon_and_onset": "none, as they are those of the mean ε", "lowest_plasmon_eV": null, "interband_onset_eV": null, "reflectance_percent": {"450 nm": 41, "550 nm": 45, "633 nm": 52, "650 nm": 52}, "permittivity_at_633_nm": {"ε1": 2.0, "ε2": 19}, "interband_ε2": {"0.5 eV": 33, "0.75 eV": 16, "1 eV": 11, "1.25 eV": 12, "1.5 eV": 17, "2 eV": 18, "3 eV": 14, "5 eV": 11}, "colour_CIELAB": {"L*": 74, "a*": 3, "b*": 6, "C*": 7}, "sunlight_absorbed_by_an_opaque_piece_percent": 47, "daylight_through_a_10_nm_film_percent": 30, "width_of_hyperbolic_range_eV": 0.0, "absorption_of_a_small_sphere_in_water_um2_per_um3": {"400 to 700 nm": 14, "700 to 1350 nm": 7.2}, "mean_interband_ε2_from_800_to_2500_nm": 16}, "ground_state": {"method": "r²SCAN", "program": "dft", "energy_above_hull_meV_per_atom": 0, "magnetic_order": "none"}, "notes_on_the_results": {"notes": ["The free electrons' plasma energy is 5.33 eV (5.4 across c and 5.2 along c). The mean ε₁ first rises through zero at 1.19 eV, but with an ε₂ of 13 that is too damped to count as a plasmon. The mean ε has no plasmon up to 24 eV.", "Up to 8 eV, the mean ε₂ of the transitions between bands has a local peak of 20 at 1.8 eV. It is already over 1 at 0.3 eV, the lowest energy that is looked at, so no onset is given.", "At 633 nm, by axis, ε is 5.6 + 18i across c and −5.4 + 21i along c. Depending on the polarisation, it reflects 48% across c and 60% along c, a contrast of 12 points.", "Between 0.5 and 5 eV, a small sphere of it in water absorbs with its most prominent peak at 1.14 eV, where its cross-section for each volume is 9.8 μm² per μm³ and ε is −2.5 + 12i for the polarisation that absorbs most. By 5 eV that cross-section has risen further, to 42. The sphere's plasmon needs ε₁ near −3.5 and a small ε₂.", "From 1.76 eV to 2.41 eV, ε₁ is negative for one polarisation and positive for another, and that is the widest of several such stretches. But to count as hyperbolic it has to be larger in size than ε₂ in both, and no such range is 0.05 eV wide. Within that stretch it comes nearest at 2.00 eV, where ε is 5.0 + 18i across c and −5.9 + 20i along c."]}, "run_times": {"this_property": ["r²SCAN single point with independent-particle optics (10 atoms, 484 k-points, 74 empty bands): 25 min on 4 vCPUs (AMD EPYC)."]}}